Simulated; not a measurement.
{"formula": "Ag2CdSnTe4", "space_group": "I-42m", "property": "Seebeck coefficient against doping and temperature", "of": {"carriers": "electrons"}, "method": {"name": "Boltzmann equation at a constant relaxation time, on HSE06's bands with spin–orbit coupling, as our own script fitted them to its levels and r²SCAN's", "program": "The DFT code and BoltzTraP2 26.3.1", "known_error": "In our tests on five undoped semimetals at 300 K, it had the wrong sign in two, and missed the measured coefficients by 8 to 79 μV/K, while it gave another, Fe₂VAl, a false gap of about 1 eV. In later tests with the DFT code on ScAs and WSi₂, whose bands overlap by over 1 eV, it had the right signs, and missed their small coefficients by up to 7 μV/K. In our tests on 16 doped crystals with gaps under 1 eV in r²SCAN, it missed 66 measured coefficients by 20 μV/K in the median, and nine in ten by under 70."}, "notes": ["BoltzTraP2 interpolated the bands from 128 k-points that symmetry leaves distinct, and misses further points near the edges by about 2 meV.", "The undoped values hang on the gap, and the coefficient above all on the assumption that electrons and holes have the same relaxation time. At 300 K they hold only for a perfect crystal, since a real one's defects can outnumber so few carriers.", "Each mass is that of one parabolic band with as many electrons and the same conductivity or Seebeck coefficient. Those are of the electrons alone, and count the undoped crystal's own among them.", "The values without an axis are for grains of all orientations side by side.", "While one sign of carrier conducts, the coefficient depends on how the relaxation time changes with energy, and not on its length. The second set of values has scattering in proportion to the density of states, which in doped crystals missed measurements by more, nearly always falling short, and sometimes had the wrong sign.", "Doping only moves the Fermi level in the static crystal's bands, which is crude at 10²¹ per cm³. Phonon drag and polarons are left out, and whether the crystal can be so doped or so heated isn't calculated.", "The remaining notes are on the crystal's structure and ground state.", "r²SCAN+rVV10 puts Cu's and Ag's filled d levels too high, so such a compound's gap is typically 0.6 to 1.1 eV too narrow, and can close.", "With spin–orbit coupling a gap in r²SCAN+rVV10 is usually too narrow, so it needn't be nearer the real one than the gap without."], "caution": "Some of these results are doubtful; see the notes after them.", "values": {"net_doping_per_cm3": [1e+18, 1e+19, 1e+20, 1e+21], "seebeck_coefficient_microvolt_per_K": {"300 K": [-164, -73, -56, null], "600 K": [-286, -167, -104, null], "900 K": [-214, -246, -146, null]}, "seebeck_coefficient_with_scattering_by_density_of_states_microvolt_per_K": {"300 K": [-101, 8, -3, null], "600 K": [-186, -33, 23, null], "900 K": [-200, -92, 18, null]}, "seebeck_coefficient_by_axis_microvolt_per_K": {"a": {"300 K": [-163, -74, -58, null], "600 K": [-288, -170, -110, null], "900 K": [-223, -254, -155, null]}, "c": {"300 K": [-164, -72, -50, null], "600 K": [-283, -159, -90, null], "900 K": [-195, -228, -122, null]}}, "conductivity_over_relaxation_time_1e18_per_ohm_m_s": {"300 K": [0.34, 2.2, 11, null], "600 K": [0.25, 1.8, 10, null], "900 K": [0.4, 1.4, 9.0, null]}, "conductivity_over_relaxation_time_by_axis_1e18_per_ohm_m_s": {"a": {"300 K": [0.34, 2.2, 12, null], "600 K": [0.25, 1.8, 11, null], "900 K": [0.41, 1.5, 9.7, null]}, "c": {"300 K": [0.34, 2.2, 10, null], "600 K": [0.25, 1.8, 9.1, null], "900 K": [0.38, 1.3, 7.7, null]}}, "undoped_seebeck_coefficient_microvolt_per_K": {"300 K": -456, "600 K": -232, "900 K": -148}, "undoped_seebeck_coefficient_with_scattering_by_density_of_states_microvolt_per_K": {"300 K": -642, "600 K": -322, "900 K": -218}, "undoped_seebeck_coefficient_by_axis_microvolt_per_K": {"a": {"300 K": -452, "600 K": -234, "900 K": -158}, "c": {"300 K": -464, "600 K": -228, "900 K": -128}}, "undoped_conductivity_over_relaxation_time_1e18_per_ohm_m_s": {"300 K": 0.00045, "600 K": 0.053, "900 K": 0.34}, "undoped_conductivity_over_relaxation_time_by_axis_1e18_per_ohm_m_s": {"a": {"300 K": 0.00045, "600 K": 0.053, "900 K": 0.34}, "c": {"300 K": 0.00045, "600 K": 0.053, "900 K": 0.32}}, "undoped_carriers_of_each_sign_per_cm3": {"300 K": 1000000000000000.0, "600 K": 1.7e+17, "900 K": 1.6e+18}, "fermi_level_above_the_conduction_band_bottom_eV": {"300 K": [0.04, 0.18, 0.35, null], "600 K": [-0.02, 0.13, 0.32, null], "900 K": [-0.08, 0.06, 0.28, null]}, "conductivity_mass_in_electron_masses": {"300 K": [0.084, 0.13, 0.25, null], "600 K": [0.12, 0.16, 0.28, null], "900 K": [0.18, 0.2, 0.31, null]}, "seebeck_mass_in_electron_masses": {"300 K": [0.069, 0.12, 0.41, null], "600 K": [0.11, 0.17, 0.41, null], "900 K": [0.19, 0.24, 0.42, null]}, "highest_power_factor_over_relaxation_time_1e10_W_per_m_K2_s": {"300 K": 3.5, "600 K": 11, "900 K": 20}, "doping_at_that_power_factor_per_cm3": {"300 K": 8e+19, "600 K": 1e+20, "900 K": 2e+20}, "seebeck_coefficient_at_that_power_factor_microvolt_per_K": {"300 K": -62, "600 K": -96, "900 K": -119}, "with_a_coefficient_of_at_least_100_microvolt_per_K": {"highest_power_factor_over_relaxation_time_1e10_W_per_m_K2_s": {"300 K": 0.93, "600 K": 11}, "doping_at_that_power_factor_per_cm3": {"300 K": 2e+18, "600 K": 1e+20}, "seebeck_coefficient_at_that_power_factor_microvolt_per_K": {"300 K": -128, "600 K": -100}}, "gap_of_these_bands_eV": 0.38}, "structure": {"cell": {"a": 6.414, "c": 12.947}, "sites": [["Ag", "4d", 0, 0.5, 0.25], ["Cd", "2a", 0, 0, 0], ["Sn", "2b", 0, 0, 0.5], ["Te", "8i", 0.2458, 0.2458, 0.3713]], "relaxed_in": "r²SCAN+rVV10", "starting_structure": "a calculated one, made by putting other elements into a structure from the Materials Project or the Crystallography Open Database and relaxing it with the learned potential PET-OMat"}, "ground_state": {"method": "r²SCAN+rVV10", "program": "dft", "energy_above_hull_meV_per_atom": 26, "magnetic_order": "none"}, "notes_on_the_results": {"notes": ["The bands are r²SCAN's, corrected by a fit to HSE06's own levels at 59 k-points. Near the edges the fit misses a point that is left out of it by about 28 meV, on average.", "The bands have a gap of 0.38 eV, against a gap of 0.02 eV in r²SCAN with spin–orbit coupling.", "Within 0.3 eV of their bottom, the conduction bands have minima at Γ (one valley) and at the zone-boundary point k = (0.5, 0.5, 0) (2 valleys, 0.23 eV higher). Here k is in the reciprocal axes of the conventional cell. Valleys with a barrier of under 15 meV between them count as one.", "The undoped crystal's own electrons and holes change the coefficient by 10 μV/K or more up to 10¹⁸ per cm³ at 900 K, and the second set's often at heavier doping and lower temperature too. Those values hang on the gap, and on giving electrons and holes the same relaxation time.", "A null Seebeck coefficient at one doping is where the Fermi level would lie over 0.5 eV beyond the gap, which wasn't calculated.", "The highest power factor is sought among the dopings of 10¹⁷ to 10²¹ per cm³ that give the coefficient the carriers' own sign, and leave the Fermi level within 0.5 eV of the gap. At 300 and 600 K its coefficient is under 100 μV/K in size, so the carriers' own conduction of heat would leave a poor thermoelectric."]}, "run_times": {"this_property": ["r²SCAN single point, 2 runs (8 atoms): 7 s (32 k-points) and 7 s (147 k-points) on 4 vCPUs.", "r²SCAN single point with band energies, 3 runs (8 atoms, 5×5×5 k-mesh): from 11 s (bands at 3 k-points) to 16 s (bands at 61 k-points) on 4 vCPUs, summing to 40 s.", "r²SCAN+SOC single point with band energies, 5 runs (8 atoms, 75 k-points): from 21 s (bands at 20 k-points) to 44 s (bands at 77 k-points) on 16 vCPUs, summing to 2.5 min.", "r²SCAN+SOC single point with band energies (8 atoms, 75 k-points, bands at 5 k-points): 61 s on 4 vCPUs (Intel Xeon Platinum 8488C).", "Gaussian-process model of a hybrid's correction to the bands, 5 runs: 1 to 2 s each on 4 vCPUs, summing to 9 s.", "HSE06+SOC single point with band energies, 4 runs (8 atoms, 16 k-points, light settings): from 2.6 min (bands at 12 k-points) to 5.8 min (bands at 18 k-points) on 16 vCPUs, summing to 15 min.", "BoltzTraP2, band interpolation and Boltzmann transport (8 atoms, 8 bands, 128 irreducible k-points): 7 s on 4 vCPUs (AMD EPYC).", "BoltzTraP2, band interpolation and search for valleys (8 atoms, 8 bands, 128 irreducible k-points): 8 s on 4 vCPUs (AMD EPYC).", "Together these used 4.9 vCPU-hours."]}}